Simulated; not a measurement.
{"formula": "Nb3CSb", "space_group": "Cmcm", "property": "relaxed structure and formation energy", "method": {"name": "r²SCAN", "program": "dft", "known_error": "On compounds other than oxides and halides in our tests, it missed measured formation enthalpies by 0.06 eV per atom and volumes by 1.6% on average. Its competing phases and elements may have used any of our builds. Put on one zero, their energies agreed within 0.13 meV per atom in nine of ten, but about one magnetic run in fifty ended in another state."}, "notes": ["A learned potential took the relaxation's first steps, and DFT finished it. No distortion of lower symmetry was looked for, except any that an order of spins or orbitals brings, so the crystal may be unstable against one.", "The values with spin–orbit coupling rest on a further run, with no atom moved. All the others leave it out.", "The hull is built from a list of measured and predicted phases of these elements, in the same method. Most of those were relaxed by a learned potential and then loosely by DFT, which in a few left the potential's cell as it was.", "In our tests the cohesive energies of 22 transition metals missed by 0.4 eV per atom on average, and a compound carries its elements' errors in proportion.", "The states at the Fermi level are averaged over about 0.1 eV.", "A label such as Nb1 counts that element's sites, in the structure's order.", "Our list of phases has no other structure of this formula, so none was compared."], "values": {"formation_energy_eV_per_atom": -0.449, "energy_above_hull_meV_per_atom": 64, "cohesive_energy_eV_per_atom": 6.34, "band_gap_eV": 0.0, "states_at_fermi_level_per_eV_per_atom": 0.5, "unenhanced_sommerfeld_coefficient_mJ_per_K2_per_mol_of_atoms": 1.17, "density_g_per_cm3": 8.36, "volume_Å3_per_atom": 16.39, "magnetic_order": "none", "formation_energy_with_spin_orbit_eV_per_atom": -0.45, "band_gap_with_spin_orbit_eV": 0.0, "states_at_fermi_level_with_spin_orbit_per_eV_per_atom": 0.5, "dimensions_of_bonding": 3, "is_polar": false, "nearest_neighbours_Å": {"Nb–C": 2.15, "Nb–Sb": 2.87}, "neighbours": {"Nb1": "2 C at 2.15 Å (158° apart), 3 Sb (2 at 2.89 and 1 at 3.37 Å) and 10 Nb (4 at 2.99, 4 at 3.20 and 2 at 3.40 Å)", "Nb2": "2 C at 2.22 Å (100° apart), 10 Nb at 2.86 to 3.52 Å and 3 Sb (1 at 2.87 and 2 at 2.89 Å)", "C": "6 Nb (2 at 2.15 and 4 at 2.22 Å) [CNb₆ octahedron, angles 80 to 100°]", "Sb": "9 Nb (2 at 2.87, 6 at 2.89 and 1 at 3.37 Å) and 2 Sb at 3.40 Å"}, "lowest_mixture_of_other_formulas": [{"formula": "Nb6C5", "space_group": "P3_112", "share_of_atoms": 0.44, "formation_energy_eV_per_atom": -0.702, "structure_is_by_analogy": true}, {"formula": "Nb5Sb4", "space_group": "I4/m", "share_of_atoms": 0.309, "formation_energy_eV_per_atom": -0.367, "structure_is_from": "the Materials Project"}, {"formula": "Nb3Sb", "space_group": "Pm-3n", "share_of_atoms": 0.251, "formation_energy_eV_per_atom": -0.364, "structure_is_from": "the Materials Project"}], "energy_above_that_mixture_meV_per_atom": 64}, "structure": {"cell": {"a": 3.397, "b": 11.411, "c": 8.454}, "sites": [["Nb", "4c", 0, 0.0352, 0.25], ["Nb", "8f", 0, 0.3799, 0.049], ["C", "4a", 0, 0, 0], ["Sb", "4c", 0, 0.7396, 0.25]], "relaxed_in": "r²SCAN", "before_relaxation": {"source": "a calculated one from the Open Quantum Materials Database", "space_group": "Cmcm", "cell": {"a": 3.384, "b": 11.54, "c": 8.512}, "sites": [["Nb", "4c", 0, 0.0349, 0.25], ["Nb", "8f", 0, 0.3799, 0.0486], ["C", "4a", 0, 0, 0], ["Sb", "4c", 0, 0.7393, 0.25]]}}, "notes_on_the_results": {"notes": ["The formation energy is relative to bcc Nb, graphite and rhombohedral Sb.", "No lower state came from starting with parallel spins."]}, "run_times": {"relaxation_and_ground_state": ["The learned potential PET-MAD, first guess at the structure, which DFT may not use (10 atoms): 18 s on 4 vCPUs (AMD EPYC).", "r²SCAN single point, 5 runs (10 atoms): from 12 s (270 k-points, light settings) to 40 s (270 k-points, spin-polarised, light settings) on 4 vCPUs (Intel Xeon), summing to 2.2 min.", "r²SCAN relaxation (10 atoms, 288 k-points, 6 steps): 7 s on 16 vCPUs (AMD EPYC).", "r²SCAN single point with band energies (10 atoms, 288 k-points, bands at 238 k-points): 12 s on 16 vCPUs (AMD EPYC).", "r²SCAN single point with density of states (10 atoms, 108 k-points, 864-point k-mesh for the density of states): 11 s on 16 vCPUs (Intel Xeon).", "r²SCAN+SOC single point with density of states (10 atoms, 108 k-points, 864-point k-mesh for the density of states): 20 s on 16 vCPUs (AMD EPYC).", "Together these used 23 vCPU-minutes."]}}